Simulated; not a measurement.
{"formula": "SnO2", "space_group": "P4_2/mnm", "property": "the electronic permittivity and Born charges in a chosen functional, on the same structure", "method": {"name": "the electrons' response, starting from the crystal as relaxed in r²SCAN", "program": "our DFT code", "settings": {"functional": "r2scan"}, "run_in": "r²SCAN", "as_run": ["Our DFT code calculated the response to a field by perturbation theory in r²SCAN, on the structure from r²SCAN."], "by_quantity": ["birefringence: r²SCAN, on the structure from r²SCAN, of the electrons alone, at long wavelengths; in size", "electronic permittivity: r²SCAN, on the structure from r²SCAN", "refractive index: r²SCAN, on the structure from r²SCAN, of the electrons alone, at long wavelengths"], "in_general": "Perturbation theory in the chosen functional, with no U, gives the electrons' response to a uniform field, with local fields and exchange and correlation. The structure and magnetic order stay the ground state's, so a difference between functionals is the electrons' alone. Against about 20 crystals' measurements, the mean permittivity in PBEsol was typically 10% high, in r²SCAN 4% high and in HSE06 2% off, more at narrow gaps. Our DFT code, or in a repeat VASP, gives the permittivity and the Born charges, and our own scripts impose the crystal's symmetry and the charges' sum rule, and take square roots for the indices."}, "notes": ["Our DFT code calculated the response to a field by perturbation theory in r²SCAN, on the structure from r²SCAN."], "structure": {"cell": {"a": 4.76, "c": 3.201}, "sites": [["Sn", "2a", 0, 0, 0], ["O", "4f", 0.3059, 0.3059, 0]], "relaxed_in": "r²SCAN", "starting_structure": "a measured one from the Crystallography Open Database"}, "values": {"electronic_permittivity_in_r²SCAN": 4.12, "refractive_index_in_r²SCAN": 2.029, "birefringence_in_r²SCAN": 0.086}, "notes_on_the_results": {"notes": ["Electronic permittivity ε∞, with the ions held: 4.00 in the plane of a and b and 4.35 along c, with a mean of 4.12. Well below the gap and above the vibrations, the mean gives a refractive index of 2.029, and the birefringence is 0.086, with the higher index for a field along c.", "Born charges in e, as means over directions: Sn +4.27 (principal values +3.71, +4.53 and +4.58), O −2.14 (principal values −2.79, −2.27 and −1.36)."]}, "run_times": {"this_calculation": ["Our DFT code, r²SCAN single point (6 atoms, 192 k-points): 2 s on 4 vCPUs (Intel Xeon).", "Our DFT code, r²SCAN DFPT permittivity and Born charges with their ground state (6 atoms, 192 k-points, 768-point k-mesh for the field's response in a reduced basis): 2.8 min on 4 vCPUs (Intel Xeon).", "Together these used 11 vCPU-minutes."]}}